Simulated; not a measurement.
{"formula": "NaScSiO4", "space_group": "Pnma", "property": "spin–orbit splittings at the band edges", "method": {"name": "r²SCAN with spin–orbit coupling", "program": "dft", "known_error": "In our tests on 11 semiconductors with no atom heavier than tellurium, r²SCAN's split-off energies were typically 5% under the measured ones (in Carrier and Wei, arXiv:cond-mat/0403409), while its gaps are usually too narrow, and its spin splittings have had only one test against measurement (Sakano et al., arXiv:1205.3005)."}, "notes": ["The bands, and so the gap, were made self-consistent with spin–orbit coupling, with no atom moved.", "The crystal has an inversion, which with time reversal keeps every level twofold, so no band's spins are split.", "Coordinates of k are in the reciprocal axes of the conventional cell.", "The remaining notes are on the crystal's structure and ground state.", "The gap in r²SCAN is typically 20 to 30% too narrow, by our tests."], "structure": {"cell": {"a": 10.638, "b": 6.127, "c": 5.011}, "sites": [["Na", "4a", 0, 0, 0], ["Sc", "4c", 0.2221, 0.25, 0.4946], ["Si", "4c", 0.3969, 0.25, 0.052], ["O", "4c", 0.0422, 0.25, 0.3479], ["O", "4c", 0.3826, 0.25, 0.733], ["O", "8d", 0.1773, 0.5454, 0.7002]], "relaxed_in": "r²SCAN", "starting_structure": "a guess, made by putting other elements into another crystal's structure, and relaxing or resizing it with learned potentials"}, "values": {"r²SCAN_gap_without_the_coupling_eV": 5.07, "r²SCAN_gap_with_the_coupling_eV": 5.07, "valence_top_at": "near k = (0, 0, 0.46)", "conduction_bottom_at": "Γ", "valence_spin_splitting_meV": 0, "valence_spin_splitting_coefficient_α_eV_Å": 0, "conduction_spin_splitting_meV": 0, "conduction_spin_splitting_coefficient_α_eV_Å": 0}, "ground_state": {"method": "r²SCAN", "program": "dft", "energy_above_hull_meV_per_atom": 0, "magnetic_order": "none"}, "notes_on_the_results": {"notes": ["Without the coupling, neither edge is a threefold level that lies clear of the other bands, so no split-off energy is given."]}, "run_times": {"this_property": ["r²SCAN+SOC single point with band energies (28 atoms, 36 k-points, with a search for the band edges over many further k-points): 26 s on 16 vCPUs (Intel Xeon)."]}}